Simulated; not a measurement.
{"step": "PH2* → PH* + H*", "face": "hexagonal MoSi₂(10-11)", "about": "Part of a network of reactions for the thermal atomic layer deposition of MoSi2 on itself. The slab was cut from the crystal at rev-vdW-DF2's lattice (a = 4.612, c = 6.600 Å), and is 6.8 Å thick, with its lowest 45% of atoms held and Si outermost. In rev-vdW-DF2 it had the lowest surface energy, by only 0.7%, of 24 endings of 6 low-index faces that aren't polar, each in its smallest cell, at chemical potentials midway between those of the film's equilibria with its two neighbouring solids. In rev-vdW-DF2's tests of this slab with Cl, CO and an adatom, a finer k-mesh than the energies' moved an energy of adsorption by up to 0.02 eV (1.5%), a wider cell (where the site was the same) by 0.02 eV (1.3%), and more held layers by 0.03 eV (2.0%), where the percentages are of those energies' mean size. The solid MoSi2 of a cycle's reactions is the usual form, against which this one's static energy is +0.028 eV an atom in rev-vdW-DF2. The film is taken to be this form of the crystal, though it may grow in another, or be amorphous.", "method": "Plane-wave PAW DFT in our DFT code. rev-vdW-DF2 made the structures and vibrations, from starts that learned potentials proposed, and r²SCAN+rVV10, optB88-vdW and RPBE are single points on those structures. optB88-vdW is close kin to rev-vdW-DF2, so their agreement shows little, and RPBE has no dispersion, so it binds large fragments too weakly. A star marks what is adsorbed. Each fragment is alone in its cell on a clean face, where a film that grows is crowded and rough. Energies are electronic, with no zero-point energy unless they say so. The slab is Mo18Si42, with its lowest 27 atoms held, in a cell of 1.07 nm² by 22.5 Å, with a dipole correction. Its k-mesh is 2×2 shifted for structures and 3×3 for energies, which are extrapolated from a Gaussian smearing of 0.2 eV. Each energy had a search for lower electronic states. rev-vdW-DF2's also tested for a magnet, and the other methods have spin only where it found one. Wavenumbers are with the slab held still, so by the reduced mass the stretch of a bond to one of its atoms is too low, by up to about half where that atom is much the lighter. Reactants and products are each at their lowest found, and apart, from runs that aren't among those timed here. Atoms count as bonded within 1.22 times the sum of their covalent radii plus 0.1 Å, and hollows of different stacking aren't told apart.", "search": "The learned potential PET-MAD began 18 scans and 40 guesses with the bonds half made, and refined the lowest, which it also tried at 24 other places. Another learned potential climbed from 32 copies of the lowest tops. DFT tried 4 of the lowest paths, and a lower one may exist. Moves between sites and conformers are taken to be faster than the step. One calculator jumped between all these structures, which is the likely cause of any warning on its trajectory's energy.", "known_errors": ["Against 15 barriers of small molecules on Ru, Rh, Ir and NiAl, derived from measurements (three are those of functionals that match molecular beams, one of them RPBE), the mean absolute error was 0.41 eV (46% of the mean size) in rev-vdW-DF2, 0.50 (55%) in r²SCAN+rVV10, 0.35 (39%) in optB88-vdW and 0.16 (18%) in RPBE. On average rev-vdW-DF2 put the 7 from the gas 0.56 eV (77%) too low, the 5 splittings on the surface 0.29 eV (31%) too low and the 3 recombinations 0.28 eV (22%) too high. In rev-vdW-DF2, 29 differences between them of over 0.2 eV (0.87 on average) were 58% off, and 86% had the right sign. So rev-vdW-DF2 missed our pass mark (0.2 eV and 25%, with differences under 50% off and 85% right in sign). RPBE met it. Trends between faces are barely tested. No measured case had a halogen, a precursor or a large ligand, or was on Mo or a silicide.", "A random 162 steps were searched again on PET-MAD alone, about three times as hard and from another seed. In rev-vdW-DF2 its top was over 0.1 eV lower (about 14% of a typical barrier) in 24, and that much higher in 11. Only 10 of the lower ones were converged saddles that lead to the products, and those were at most 0.5 eV lower.", "As a test of the program alone, VASP made r²SCAN+rVV10 single points on the same structures for 1099 steps of smaller fragments without spin. Its barriers differed from our DFT code's by a mean 0.004 eV (0.6% of their mean size), and by at most 0.03."], "outcome": "The top is a saddle that was converged on DFT's forces, with a negative curvature along its mode. DFT relaxations from its two sides gave the structures before and after it. Those could stop at 0.05 eV/Å, so either may be a shelf and no true minimum. The saddle's mode hardly changes the reacting P–H distance, so it's mainly another motion, such as a turn, a slide or an approach to the slab.", "top_above_the_reactants_eV": {"rev-vdW-DF2": 0.77, "r²SCAN+rVV10": 0.84, "optB88-vdW": 0.78, "RPBE": 0.73, "range": "0.11 eV, 14% of their mean size (0.07 eV without RPBE)"}, "reaction_energy_eV": {"rev-vdW-DF2": -0.02, "r²SCAN+rVV10": 0.04, "optB88-vdW": 0.08, "RPBE": 0.04, "range": "0.10 eV, of values near zero (0.10 eV without RPBE)", "signs": "too near zero to tell"}, "rates": {"about": "By transition-state theory, at kT/h over the highest in free energy of the top and the two sides, with no tunnelling, diffusion or count of equivalent paths. Where two fragments meet, a constant is per site, and is to be multiplied by both coverages. The adsorbate's atoms vibrate harmonically on a rigid slab, with imaginary modes and those under 50 cm⁻¹ raised to that, which understates the entropy of what is loosely bound.", "°C": [200, 300, 400], "forward": {"rev-vdW-DF2_zero_point_change_to_the_top_eV": -0.07, "rev-vdW-DF2_prefactor_over_the_top_at_300_°C_per_s": "1.3e+13", "log10_rate_constant_per_s": {"rev-vdW-DF2": [5.6, 7.0, 7.9], "r²SCAN+rVV10": [4.9, 6.3, 7.4], "optB88-vdW": [5.6, 6.9, 7.9], "RPBE": [6.1, 7.3, 8.2], "range": [1.2, 1.0, 0.8], "range_without_RPBE": [0.7, 0.7, 0.5]}}, "backward": {"rev-vdW-DF2_zero_point_change_to_the_top_eV": -0.01, "rev-vdW-DF2_prefactor_over_the_top_at_300_°C_per_s": "1.7e+13", "log10_rate_constant_per_s": {"rev-vdW-DF2": [4.9, 6.4, 7.4], "r²SCAN+rVV10": [4.7, 6.2, 7.3], "optB88-vdW": [5.9, 7.2, 8.1], "RPBE": [6.0, 7.3, 8.2], "range": [1.3, 1.1, 0.9], "range_without_RPBE": [1.2, 1.0, 0.8]}}}, "in_rev-vdW-DF2": {"apart": {"PH2*": "P to 1 Mo and 1 Si", "H*": "H to 1 Mo and 1 Si", "PH*": "P to 2 Mo and 2 Si"}, "along_the_path": {"before": {"eV_against_the_top_on_the_structures_mesh": -0.01, "parting_P1–H2_Å": 1.51, "bonded": "P to 1 Mo and 1 Si; H to 1 Mo"}, "top": {"eV_against_the_top_on_the_structures_mesh": 0.0, "parting_P1–H2_Å": 1.53, "bonded": "P to 1 Mo and 1 Si; H to 1 Mo"}, "after": {"eV_against_the_top_on_the_structures_mesh": -0.21, "parting_P1–H2_Å": 2.38, "bonded": "P to 1 Mo and 1 Si; H to 1 Mo and 1 Si"}}, "at_the_top": {"bonds_to_the_slab_Å": {"P1–Si(s)": [2.29], "P1–Mo(s)": [2.93], "H2–Mo(s)": [1.95]}, "own_bonds_Å": {"P1–H2": 1.53, "P1–H3": 1.44}, "bader_charge_e": -0.51, "bader_charges_e": {"P1": 0.22, "H2": -0.3, "H3": -0.43}, "work_function_eV": {"clean": 5.07, "with_it": 4.87}, "d_band_centre_of_the_bonded_atoms_when_clean_eV": -0.1, "largest_move_of_a_slab_atom_Å": 0.52, "wavenumbers_cm-1": "128i 104 164 283 635 802 1139 1493 2259", "structure_Å": "P1 0.00 0.00 1.46; H2 1.00 0.94 0.77; H3 -0.63 1.16 2.04; Mo(s) 0.78 1.04 -1.16; Si(s) -1.78 -0.46 0.10"}}, "doubts": ["Some of these results are doubtful; see the notes after them."], "notes_on_the_results": {"doubts": ["PH2* moves an atom of the slab by 0.78 Å, so it doesn't simply lie on the face as that was cut."]}, "run_times": ["a search for a fragment's poses with the learned potential PET-MAD (63 atoms): 102 s on 16 vCPUs (Intel Xeon).", "a search for a step's saddles with the learned potential PET-MAD (63 atoms): 534 s on 16 vCPUs (AMD EPYC).", "rev-vdW-DF2 search for a saddle and its ends in our DFT code, with the learned potential PET-MAD choosing the steps, 2 runs (63 atoms): 190 to 1,255 s each on 16 vCPUs (AMD EPYC, Intel Xeon).", "rev-vdW-DF2 relaxation of a slab in our DFT code (60 atoms): 35 s on 16 vCPUs (Intel Xeon).", "rev-vdW-DF2 single point on a slab in our DFT code, with a search for lower electronic states, 3 runs (60 to 63 atoms): 17 to 202 s each on 16 vCPUs (AMD EPYC).", "r²SCAN+rVV10 single point on a slab in our DFT code, with a search for lower electronic states, 2 runs (60 to 63 atoms): 53 to 61 s each on 16 vCPUs (AMD EPYC).", "optB88-vdW single point on a slab in our DFT code, with a search for lower electronic states, 2 runs (60 to 63 atoms): 41 to 101 s each on 16 vCPUs (Intel Xeon).", "RPBE single point on a slab in our DFT code, with a search for lower electronic states, 2 runs (60 to 63 atoms): 18 to 34 s each on 16 vCPUs (AMD EPYC, Intel Xeon).", "searches for saddles and their ends with a learned potential, and not DFT (63 atoms): 18 s on one shared H100.", "rev-vdW-DF2 force constants of an adsorbate by finite differences in our DFT code (63 atoms): 165 s on 16 vCPUs (AMD EPYC)."]}